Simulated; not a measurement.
{"formula": "BaLaAuSe3", "space_group": "P2_1/m", "property": "refractive index and optical absorption", "method": {"name": "r²SCAN+rVV10 by independent particles, moved to HSE06's gap, without excitons, local fields, phonons or spin–orbit coupling", "program": "dft", "known_error": "In our tests on 54 crystals with direct gaps over 1.2 eV, it missed the refractive index measured below the gap by 3% on average, while Abbe numbers were about a quarter too high, and absorption near the edge was often only half the measured."}, "notes": ["If p, d or f levels of Au form a band edge, spin–orbit coupling mixes them, which can brighten a weak or forbidden transition, though not one that parity forbids, and can shrink the spread between polarisations. r²SCAN+rVV10 misplaces the f levels of La, so the transitions from or to them are unreliable.", "The onsets share the error of HSE06's gap. In our tests on 150 semiconductors to which it gave 1 to 4 eV, HSE06 missed the measured gap by 0.3 eV on average, and was up to about 1 eV too narrow in ionic ones.", "Coordinates of k are in the reciprocal axes of the conventional cell."], "caution": "Some of these results are doubtful; see the notes after them.", "values": {"refractive_index_at_long_wavelengths": 2.63, "electronic_permittivity": 6.91, "refractive_index_at_589_nm": 2.98, "refractive_index_at_589_nm_by_polarisation": {"along b": 2.94, "along c": 2.93, "perpendicular to the bc plane": 3.09}, "birefringence_at_long_wavelengths": 0.113, "birefringence_at_589_nm": 0.156, "abbe_number": null, "onset_of_direct_absorption_at_1_per_μm_eV": 1.54, "onset_above_band_gap_eV": 0.13, "onset_of_direct_absorption_at_10_per_μm_eV": 3.03, "direct_absorption_at_589_nm_per_μm": 4.5, "efficiency_of_an_ideal_solar_cell_0.5_μm_thick_by_direct_absorption_percent": 26.1}, "structure": {"cell": {"a": 8.911, "b": 4.311, "c": 9.505, "beta": 103.9}, "sites": [["Ba", "2e", 0.1906, 0.25, 0.2392], ["La", "2e", 0.6766, 0.25, 0.1695], ["Au", "2e", 0.0979, 0.25, 0.5861], ["Se", "2e", 0.0978, 0.25, 0.8657], ["Se", "2e", 0.5628, 0.25, 0.8409], ["Se", "2e", 0.7598, 0.25, 0.4901]], "relaxed_in": "r²SCAN+rVV10", "starting_structure": "a calculated one from the Alexandria database"}, "ground_state": {"method": "r²SCAN+rVV10", "program": "dft", "energy_above_hull_meV_per_atom": 53, "magnetic_order": "none"}, "notes_on_the_results": {"notes": ["Every transition is moved up by 0.44 eV, which makes the least direct gap 1.44 eV, as in HSE06. The band gap in HSE06 is 1.41 eV, and without phonons nothing is absorbed between the two.", "The transition across r²SCAN+rVV10's least direct gap, at the zone-boundary point k = (0, 0, 0.5), is weak: its Kane energy 2|p|²/m is 0.02 eV, as a mean over polarisations. The first transition at that point whose mean Kane energy is 1 eV or more lies 0.68 eV higher.", "Some polarisation reaches 1 per μm at 1.50 eV, and at 2.31 eV all of them do, a spread of 0.81 eV. The first polarisation lies along b and the last along c, 90° apart.", "Up to 8 eV, the mean ε₂, smoothed by 0.1 eV, has peaks of 7.9 at 4.2 eV and 9.0 at 7.1 eV.", "Light of 589 nm lies above the direct gap, so the index there is the real part of a complex one, which we haven't tested and which can change fast with the wavelength. The mean index rises by 0.0994 from 656 to 486 nm, for an Abbe number of 19.9, which doesn't count, since the crystal absorbs at or near those wavelengths.", "Sunlight (AM1.5G) offers 32.3 mA/cm² above the band gap of 1.41 eV, of which a film 500 nm thick on a mirror, with no reflection at its front, absorbs 25.5. With only the radiative loss of a perfect absorber with that gap, a film's efficiency would be 26.1%.", "The remaining notes are on the crystal's structure and ground state.", "Another structure of this formula, one built by analogy with a form of BaGdAuSe₃, in space group Cmcm, lies 44 meV per atom below the crystal.", "At its size, the gap in r²SCAN+rVV10 is typically 20 to 40% too narrow, by our tests, and can be under half the real one."]}, "run_times": {"this_property": ["HSE06 single point with band energies (12 atoms, 48 k-points, bands at 2 k-points): 37 s on 16 vCPUs (AMD EPYC).", "r²SCAN+rVV10 single point with independent-particle optics (12 atoms, 90 k-points, 45-point k-mesh for the optics, 185 bands, k·p interpolation between the k-points): 31 s on 16 vCPUs (AMD EPYC).", "r²SCAN+rVV10 single point with independent-particle optics (12 atoms, 90 k-points, 1 k-point for the optics, 54 empty bands): 21 s on 16 vCPUs (AMD EPYC).", "Together these used 24 vCPU-minutes."]}}